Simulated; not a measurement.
{"formula": "In2Al", "space_group": "C2/c", "property": "orbital make-up of the electronic states", "method": {"name": "r²SCAN, with Löwdin's projections of the states", "program": "our DFT code", "known_error": "In our tests on 61 crystals, our DFT code and VASP agreed within 0.05 eV on a centre and 1 point on a share nine times in ten, but another choice of orbitals often changes a share by 10 to 60% of itself, and typically moves a centre by 0.1 eV, or by 0.3 for an early metal's d and 0.7 for a metal's p."}, "notes": ["Our DFT code projects the states on free atoms' orbitals, made orthogonal by Löwdin's method, and our own script averages over energy, so counts and shares are approximate.", "A shell's centre is the mean energy of the middle 80% of its filled states, over all its element's atoms, and its marks are the means around their 10% and 90% points. Its count includes its share of the bonds, so a formally empty shell has one too.", "Energies are from the Fermi level, and states are counted down to −17 eV. A shell may have gaps between its marks, so its centre is a mean and needn't be a level. Weight in a distant band can pull a mark far out, and the centre too.", "Densities of states are of both spins, and are converged to about 5%, except beside narrow peaks and in dips. Those at the Fermi level are averaged over about 0.1 eV, so beside a steep edge they take in its tail.", "The rest of the states lies in shells that aren't named, such as most elements' outer s, or in no orbital, as between the atoms.", "These states are calculated without spin–orbit coupling, which would split In 5p."], "structure": {"cell": {"a": 8.993, "b": 7.072, "c": 5.562, "beta": 127.61}, "sites": [["In", "8f", 0.1552, 0.1542, 0.1562], ["Al", "4e", 0, 0.5005, 0.25]], "relaxed_in": "r²SCAN", "starting_structure": "a calculated one from the Alexandria database"}, "values": {"filled_shells": {"In 5s": {"electrons_per_atom": 1.3, "centre_eV": -4.53, "lower_mark_eV": -8.5, "upper_mark_eV": -1.0}, "In 5p": {"electrons_per_atom": 1.7, "centre_eV": -3.64, "lower_mark_eV": -8.2, "upper_mark_eV": -0.6}, "Al 3p": {"electrons_per_atom": 2.1, "centre_eV": -4.14, "lower_mark_eV": -8.0, "upper_mark_eV": -0.8}}, "states_at_the_fermi_level_per_eV_per_atom": 0.41, "mean_states_per_eV_per_atom_in_ranges_from_the_fermi_level": {"−1.5 to 0 eV": 0.4, "−0.3 to 0 eV": 0.41, "0 to 0.3 eV": 0.42, "0 to 1.5 eV": 0.45}, "shares_at_the_fermi_level_percent": {"In 5p": 47, "In 5s": 20, "Al 3p": 20, "the rest": 13}, "states_at_the_fermi_level_per_eV_per_atom_of_its_element": {"In 5s": 0.13, "In 5p": 0.29, "Al 3p": 0.25}}, "ground_state": {"method": "r²SCAN", "program": "our DFT code", "energy_above_hull_meV_per_atom": 99, "magnetic_order": "none"}, "notes_on_the_results": {"notes": ["Within 1.5 eV of the Fermi level the density of states, per eV and atom and averaged over about 0.1 eV, is highest (0.47) at +1.00 eV. Within 1.5 eV of the Fermi level it is lowest (0.37) at −1.25 eV.", "The remaining notes are on the crystal's structure and ground state.", "The crystal's structure is within 0.1 Å of space group I4/mcm."]}, "run_times": {"this_property": ["Our DFT code, r²SCAN single point with density of states (6 atoms, 392 k-points, 2,535-point k-mesh for the density of states): 13 s on 16 vCPUs (AMD EPYC)."]}}